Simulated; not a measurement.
{"formula": "Sr2CuGa3Al4", "space_group": "P-4m2", "property": "relaxed structure and formation energy", "method": {"name": "r²SCAN", "program": "dft", "known_error": "On alloys and other crystals with few anions or none in our tests, it missed measured formation enthalpies by 0.05 eV per atom and volumes by 1.5% on average. Its competing phases and elements may have used any of our builds. Put on one zero, their energies agreed within 0.13 meV per atom in nine of ten, but about one magnetic run in fifty ended in another state."}, "notes": ["A learned potential took the relaxation's first steps, and DFT finished it. No distortion of lower symmetry was looked for, except any that an order of spins or orbitals brings, so the crystal may be unstable against one.", "The hull is built from a list of measured and predicted phases of these elements, in the same method. Most of those were relaxed by a learned potential and then loosely by DFT, which in a few left the potential's cell as it was.", "In our tests the cohesive energies of 22 transition metals missed by 0.4 eV per atom on average, and a compound carries its elements' errors in proportion.", "The states at the Fermi level are averaged over about 0.1 eV.", "A label such as Ga1 counts that element's sites, in the structure's order.", "The formation energy is relative to fcc Sr (ferromagnetic in r²SCAN, unlike the real metal; the moments lower that metal by about 8 meV per Sr atom), fcc Cu, α-Ga and fcc Al.", "Our list of phases has no other structure of this formula, so none was compared."], "structure": {"cell": {"a": 4.314, "c": 11.016}, "sites": [["Sr", "2g", 0, 0.5, 0.2437], ["Cu", "1a", 0, 0, 0], ["Ga", "1b", 0.5, 0.5, 0], ["Ga", "2g", 0, 0.5, 0.6401], ["Al", "1c", 0.5, 0.5, 0.5], ["Al", "1d", 0, 0, 0.5], ["Al", "2g", 0, 0.5, 0.8767]], "relaxed_in": "r²SCAN", "before_relaxation": {"source": "a calculated one from the Alexandria database", "space_group": "P-4m2", "cell": {"a": 4.333, "c": 11.127}, "sites": [["Sr", "2g", 0, 0.5, 0.2461], ["Cu", "1a", 0, 0, 0], ["Ga", "1b", 0.5, 0.5, 0], ["Ga", "2g", 0, 0.5, 0.6402], ["Al", "1c", 0.5, 0.5, 0.5], ["Al", "1d", 0, 0, 0.5], ["Al", "2g", 0, 0.5, 0.8744]]}}, "values": {"formation_energy_eV_per_atom": -0.378, "energy_above_hull_meV_per_atom": 49, "cohesive_energy_eV_per_atom": 3.42, "band_gap_eV": 0.0, "states_at_fermi_level_per_eV_per_atom": 0.28, "unenhanced_sommerfeld_coefficient_mJ_per_K2_per_mol_of_atoms": 0.67, "density_g_per_cm3": 4.5, "volume_Å3_per_atom": 20.5, "magnetic_order": "none", "dimensions_of_bonding": 3, "is_polar": false, "nearest_neighbours_Å": {"Cu–Al": 2.55, "Ga–Al": 2.55, "Sr–Ga": 3.31}, "neighbours": {"Sr": "6 Ga (4 at 3.31 and 2 at 3.44 Å), 8 Al (4 at 3.33 and 4 at 3.55 Å) and 2 Cu at 3.44 Å", "Cu": "4 Al at 2.55 Å, 4 Ga at 3.05 Å and 4 Sr at 3.44 Å [distorted cuboctahedron]", "Ga1": "4 Al at 2.55 Å, 4 Cu at 3.05 Å and 4 Sr at 3.44 Å [distorted cuboctahedron]", "Ga2": "5 Al (1 at 2.61 and 4 at 2.65 Å) and 4 Sr at 3.31 Å", "Al1 and Al2": "4 Ga at 2.65 Å, 4 Al at 3.05 Å and 4 Sr at 3.55 Å [distorted cuboctahedron]", "Al3": "2 Cu at 2.55 Å, 3 Ga (2 at 2.55 and 1 at 2.61 Å) and 4 Sr at 3.33 Å"}, "lowest_mixture_of_other_formulas": [{"formula": "SrCu2Al5", "space_group": "Immm", "share_of_atoms": 0.4, "formation_energy_eV_per_atom": -0.324, "structure_is_from": "Alexandria"}, {"formula": "SrGa2Al2", "space_group": "I4/mmm", "share_of_atoms": 0.375, "formation_energy_eV_per_atom": -0.433, "structure_is_from": "the Materials Project"}, {"formula": "SrGa2", "space_group": "P6/mmm", "share_of_atoms": 0.225, "formation_energy_eV_per_atom": -0.602, "structure_is_from": "the Materials Project"}], "energy_above_that_mixture_meV_per_atom": 49}, "notes_on_the_results": {"notes": ["No moments survive from a start with parallel spins.", "Its electrons could fill whole bands, but these overlap the next by at least 1.54 eV."]}, "run_times": {"relaxation_and_ground_state": ["The learned potential PET-MAD, first guess at the structure, which DFT may not use (10 atoms): 12 s on 4 vCPUs (AMD EPYC).", "r²SCAN single point, 4 runs (10 atoms): from 10 s (144 k-points, light settings) to 23 s (432 k-points) on 4 vCPUs (AMD EPYC), summing to 71 s.", "r²SCAN relaxation, 2 runs (10 atoms): 11 s (432 k-points, 4 steps) and 12 s (196 k-points, 5 steps) on 16 vCPUs (AMD EPYC).", "r²SCAN single point with band energies (10 atoms, 256 k-points, bands at 121 k-points): 8 s on 16 vCPUs (AMD EPYC).", "Together these used 14 vCPU-minutes."]}}